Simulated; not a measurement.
{"formula": "SrGeO3", "space_group": "Pm-3m", "property": "the electronic and static permittivities, Born charges and optical vibrations at Γ", "method": {"name": "the dielectric response, starting from the crystal as relaxed in r²SCAN+D4", "program": "our DFT code", "run_in": "r²SCAN+D4", "as_run": ["Our DFT code calculated the response to a field by perturbation theory in r²SCAN, and the vibrations at Γ from displacements in r²SCAN+D4, for the relaxed crystal."], "by_quantity": ["birefringence: r²SCAN, of the electrons alone, at long wavelengths; in size", "electronic permittivity: r²SCAN", "refractive index: r²SCAN, of the electrons alone, at long wavelengths"], "in_general": "Perturbation theory gives the electronic permittivity and, except in most magnets, the Born charges. Where it can't take the ground state's functional, another stands in. Harmonic vibrations give the ions' part. Against measurements, r²SCAN's electronic permittivity was typically 5% off (HSE06's 2%), at worst 31% high or 66% low, and the top frequency 3%. Across 120 crystals, r²SCAN's static permittivity was typically 4% off below 20, and 21% above. Our DFT code gives the electrons' response and force constants. A repeat uses VASP. Our own scripts take slopes where runs give only forces or Berry phases, impose symmetry and sum rules, find the modes, and apply Gonze and Lee's formulas."}, "notes": ["Our DFT code calculated the response to a field by perturbation theory in r²SCAN, and the vibrations at Γ from displacements in r²SCAN+D4, for the relaxed crystal."], "values": {"electronic_permittivity": "4.25 (in r²SCAN)", "static_permittivity": 19.8, "refractive_index": "2.061 (in r²SCAN)", "birefringence": "0 (in r²SCAN)", "lowest_optical_vibration_at_Γ_in_cm⁻¹": 183, "highest_vibration_at_Γ_without_the_longitudinal_shift_in_cm⁻¹": 625, "highest_vibration_at_Γ_with_the_longitudinal_shift_in_cm⁻¹": 754}, "structure": {"cell": {"a": 3.795}, "sites": [["Sr", "1a", 0, 0, 0], ["Ge", "1b", 0.5, 0.5, 0.5], ["O", "3c", 0, 0.5, 0.5]], "relaxed_in": "r²SCAN+D4", "starting_structure": "a measured one from the Crystallography Open Database"}, "notes_on_the_results": {"notes": ["Electronic permittivity ε∞, with the ions held: 4.25. Well below the gap and above the vibrations, the mean gives a refractive index of 2.061.", "Born charges in e, as means over directions: Sr +2.56, Ge +4.53, O −2.36 (principal values −3.57, −1.76 and −1.76).", "Static permittivity, with the ions free and the cell held: 19.8. Of the 15.6 that the ions add to the mean, 11.6 comes from the vibration at 277 cm⁻¹ (kinetic energy 65% O and 35% Ge) and 2.98 from that at 183 cm⁻¹ (58% Sr, 27% Ge and 15% O). The polar vibrations' mean frequency, weighted by what each adds and taken over inverse squares, is 253 cm⁻¹.", "Optical vibrations at Γ, without the longitudinal shift, in cm⁻¹: 183* (×3), 277* (×3), 296 (×3), 625* (×3). Those marked * are infrared-active. The lowest one's kinetic energy is 58% Sr, 27% Ge and 15% O, and the highest one's 97% O. With the field that a long polar wave brings, the highest frequency in any direction is 754 cm⁻¹, and that vibration's kinetic energy is 86% O and 13% Ge."]}, "run_times": {"this_calculation": ["Our DFT code, r²SCAN+D4 finite-difference Γ-point phonons with their ground state (5 atoms, 256 k-points): 13 s on 4 vCPUs (AMD EPYC).", "Our DFT code, r²SCAN DFPT permittivity and Born charges with their ground state (5 atoms, 256 k-points, 256-point k-mesh for the density and further k-points of its own for the field's response): 18 s on 4 vCPUs (AMD EPYC).", "Together these used 2.1 vCPU-minutes."]}}